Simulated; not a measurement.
{"formula": "AgMg2InSe4", "space_group": "I-42m", "property": "surface energy and band edges", "of": {"face": "(0 0 1)", "termination": "half a plane of Mg, with 2 Se at 1.42 Å beneath it as cut"}, "method": {"name": "r²SCAN+rVV10 on a slab, with HSE06 for the band edges that are marked so", "program": "dft", "known_error": "In our tests on ten faces, ionisation energies were on average 0.4 eV off in HSE06 and 0.8 in r²SCAN, and up to 1.1 and 1.7 too low (MgO), and seven faces' affinities 0.3 and 0.4 eV off on average, and up to 0.9 and 1.2; the surface energy is untested."}, "notes": ["The band edges are the crystal's own, and leave out the face's states in the gap.", "The cut leaves half of one plane on each side, and a face that ends in a whole plane can have very different values.", "The cut breaks 10.9 Mg–Se (2.57 Å) bonds per nm², for the two new faces together.", "The slab is bare and stoichiometric. A learned potential (PET-OMat) chose its cut and starting positions, from which r²SCAN+rVV10 relaxed it, with its middle held. A reconstruction may have been missed.", "The remaining notes are on the crystal's structure and ground state.", "r²SCAN+rVV10 puts Cu's and Ag's filled d levels too high, so such a compound's gap is typically 0.6 to 1.1 eV too narrow, and can close."], "caution": "Some of these results are doubtful; see the notes after them.", "values": {"surface_energy_J_per_m2": 0.8, "ionisation_energy_eV": 6.96, "electron_affinity_eV": 5.27, "ionisation_energy_hse06_eV": 7.36, "electron_affinity_hse06_eV": 5.14, "gap_at_face_eV": 1.26, "filled_surface_states_above_valence_top_eV": 0.43, "tensile_surface_stress_averaged_over_directions_N_per_m": -0.7, "outer_atoms_move_out_from_slab_middle_A": {"Mg": -2.2}}, "structure": {"cell": {"a": 6.051, "c": 11.708}, "sites": [["Ag", "2a", 0, 0, 0], ["Mg", "4d", 0, 0.5, 0.25], ["In", "2b", 0, 0, 0.5], ["Se", "8i", 0.2457, 0.2457, 0.371]], "relaxed_in": "r²SCAN+rVV10", "starting_structure": "a calculated one from the Alexandria database", "slab": {"atoms": 32, "thickness_A": 23.4, "surface_cell": {"a": 6.05, "b": 6.05, "gamma": 90.0}}}, "ground_state": {"method": "r²SCAN+rVV10", "program": "dft", "energy_above_hull_meV_per_atom": 17, "magnetic_order": "none"}, "notes_on_the_results": {"notes": ["Relaxing moves Mg atoms by up to 2.2 Å, so the values are of a face that has rearranged, and may no longer end as it was cut.", "Another cut of this face, which the learned potential puts about as low or lower, wasn't calculated to the end or failed a check."]}, "run_times": {"this_property": ["The learned potential PET-OMat, first guess at the structure, which DFT may not use (8 atoms): 10 s on 4 vCPUs (AMD EPYC).", "The learned potential PET-OMat, screening and relaxations of candidate slabs, 3 runs (at most 128 atoms): from 44 s (1 face) to 4.4 min (13 faces) on 16 vCPUs, summing to 6.2 min.", "r²SCAN+rVV10 single point, 8 runs: from 21 s (40 atoms, 9 k-points, cell with vacuum) to 1.7 min (32 atoms, 81 k-points, cell with vacuum) on 16 vCPUs (AMD EPYC), summing to 5.7 min.", "r²SCAN+rVV10 single point, 8 runs: from 8 s (8 atoms, 54 k-points) to 45 s (24 atoms, 16 k-points, cell with vacuum) on 4 vCPUs (AMD EPYC), summing to 3.9 min.", "r²SCAN+rVV10 relaxation in a fixed cell, 6 runs (cell with vacuum): from 18 s (32 atoms, 9 k-points, 3 steps) to 88 s (64 atoms, 6 k-points, 5 steps) on 16 vCPUs (AMD EPYC), summing to 4.1 min.", "r²SCAN+rVV10 single point with band energies, 3 runs (cell with vacuum): from 38 s (32 atoms, 16 k-points, bands at 16 k-points) to 2.9 min (64 atoms, 8 k-points, bands at 14 k-points) on 16 vCPUs (AMD EPYC), summing to 4.3 min.", "r²SCAN+rVV10 single point with band energies, 2 runs (8 atoms, bands at 1 k-point): 6 s (32 k-points) and 7 s (75 k-points) on 4 vCPUs (AMD EPYC).", "HSE06 single point (8 atoms, 75 k-points): 14 s on 16 vCPUs (AMD EPYC).", "HSE06 single point, 2 runs (24 atoms, 4 k-points, cell with vacuum): 4.8 to 5.6 min each on 16 vCPUs (AMD EPYC).", "HSE06 single point (48 atoms, 2 k-points, cell with vacuum): 9.7 min on 32 vCPUs (AMD EPYC).", "Together these used 14 vCPU-hours.", "These runs were for 4 cuts of its faces together."]}}